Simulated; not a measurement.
{"film": "amorphous In–Ga–Zn oxide (In:Ga:Zn = 2:3:1)", "defect": "one or two trapped holes", "series": "Trapped holes in amorphous In–Ga–Zn oxide (In:Ga:Zn = 2:3:1), from site to site", "method": "Plane-wave PAW DFT in our DFT code, at the one k-point (¼, ¼, ¼) and at the film's own fixed lattice. r²SCAN found the structures, with the middle of a smooth cutoff at 330 eV in the searches and then at 540 eV. HSE06, DD-PBE0 and HISS are single points at those structures, at 510 eV. DD-PBE0 has 1/ε∞ = 0.282 of exact exchange, by the film's calculated ε∞, and HISS is a double range-separated hybrid. An even number of electrons was relaxed without spin, and then tested for a lower magnetic state in r²SCAN, but not in the hybrids. \"HSE06, relaxed\" is no single point, but has each structure converged again in HSE06. At each charge DFT relaxed starting structures about the site. Where a first round of those gave a form of the wanted sort, with an even number of electrons, a learned potential proposed more. The lowest form of that sort was taken, which needn't be the lowest in the cell. Where hops were searched, it then settled, step by step, into any lower minimum that it reaches with its charge kept, either over less than 0.2 eV or, if that minimum is no hop away, by a way no higher than its lowest hop. The film wasn't annealed about it. No atom comes or goes, and charge 0 is the perfect film. At +2 two O are bonded, as a peroxide. The first starts lay within about 3.5 Å of the chosen O, and were followed wherever they relaxed to. At +1 one hole is trapped, within 4.2 Å of the chosen O, and may lie on other atoms. A single hole counts as trapped if two atoms have at least 0.45 of its spin in r²SCAN, by Hirshfeld's moments. r²SCAN tends to spread a hole, and to distort the film too little about it. It may find none where a hybrid would, and the hybrids' single points may bind one too weakly. That, or a missed form, would make the correlation energy U too low. So a hole was also relaxed in HSE06 directly, with the metals pushed back from one O near the defect, and the spin set there. It began from r²SCAN's lowest minimum, or from the form with no hole, and r²SCAN's starts may include its result. In \"HSE06, relaxed\", levels and comparisons between sites take the lower of the two forms, unless that hole went over 4.2 Å away. Where it's over 0.1 eV the lower, those comparisons leave out the other methods' values that involve this charge, as a film's means always do. They leave out those values in every method where HSE06's hole didn't stay at the defect, and r²SCAN's lies over 0.2 eV above one that spread or went elsewhere. A formation energy has the Fermi level at the same method's conduction edge and has Kumagai and Oba's correction for a charge's images. A level (q/q′) is the Fermi level at which those charges' lowest forms tie. Unless they say otherwise, levels are counted from the same method's conduction edge in the perfect cell, with its atoms at rest, so a positive one is in the band. The valence edge is that cell's highest filled level, and a level under it means that the holes would rather be in the band. Two charges' forms may lie at different places, and what is calculated from both then includes the energy of that move. The edges are from a 2×2×2 mesh through Γ. Electrons that spread over more than a quarter of the atoms are the band's, and give no value. Atoms' charges and spins, lengths and harmonic wavenumbers are r²SCAN's, the last with all but the defect's own atoms held. A free energy adds the ideal gases, those atoms' modes and an O₂'s spin states, less the chosen O's three modes for each O of the film that those atoms include or replace, and no other change in the film's vibrations or edges. To see whether the glass itself had relaxed, each of r²SCAN's forms was undone and relaxed, which can miss a gain. A form one hop away wasn't, and may include one. It's the end of a hop that was recorded, and others may end lower. In, Ga and Zn count as bonded to O, F or N within 2.65, 2.35 and 2.5 Å, and to Cl within 0.35 more. Two anions are bonded within 2.1 Å, or 2.3 with Cl. A metal's count of O leaves out an added O₂. Its bond to O is broken or made if it passes that length by 0.15 Å on both sides. Coordinates are in Å from the middle of the defect's anions, or from the O that has most of a lone hole, as are a form's distances to the chosen site and to other forms. The film's change leaves out any atom that is added or taken out, with its bonds.", "film's_making": "The film is modelled by 8 cubic, periodic and stoichiometric cells of 174 atoms, with no surface and no hydrogen of their own. A learned potential cooled each from a melt, at 10 K/ps from 1,900 to 700 K, at no pressure. r²SCAN relaxed the cells to zero pressure, though a cube keeps a shear stress of about 1 GPa, and aged them: it put a vacancy (neutral, and +2) or a proton at each O, or a hydride beside each metal atom, relaxed, undid that and relaxed again, and kept any form that was over 0.04 eV lower with no O–O or metal–metal bond. A wider search can still find lower ones. A sputtered or ALD film isn't made so, and its structure may differ.", "known_errors": "At 30 sites of ten such defects in three compositions, r²SCAN's search was repeated with up to twice the starts and other random shakes. Of their 55 forms, 51 kept their energy within 0.05 eV. The other four differed by 0.3 to 0.5 eV (20 to 35% of r²SCAN's mean gap), two each way, so a search can miss a lower form. In cells four times as large, relaxed again in r²SCAN at the lower cutoff and with no new search, 55 formation energies moved by 0.13 eV, and 39 levels by 0.12 (root mean squares; both about 9% of that gap). Those of charged added O, of two holes and of two trapped electrons moved by up to 0.5. One lone hole spread further there. At the same structures, 16 r²SCAN levels differed in VASP by 0.04 eV, and 47 formation energies by 0.08 (root mean squares; 3 and 6% of that gap). From each method's conduction edge, 27 two-electron levels of added O, and of N, F or Cl in an O's place, lay on average 0.60 eV higher in r²SCAN than in the RPA with G₀W₀'s edge, and 0.42 higher in HSE06 (20 and 14% of G₀W₀'s gap). DD-PBE0's and HISS's differed from the RPA's by 2 and 4% of it (root mean squares).", "lab_check": "No energy or level of this defect in an amorphous film was compared with a measurement, so those and their trends with composition are unchecked. We found no sound measured energy of a peroxide of In, Ga or Zn. In crystals, the enthalpies of making Li₂O₂, SrO₂ and BaO₂ from their metals' oxides and O₂ were compared with measured ones, at 298 K and with r²SCAN's harmonic modes. HSE06's were too high by 0.29 eV for each added O (a root mean square; 49% of their size), which misses our bar of 0.2 eV, DD-PBE0's by 49%, HISS's by 41% and r²SCAN's by 27%. HSE06's changes between metals were off by 17% of the measured changes, within our bar of 50%. In crystalline β-Ga₂O₃ a spin resonance is put down to a hole that traps itself on one O, though that is disputed. r²SCAN's search found none there, which is a miss. HSE06's direct relaxation was added after that, and so doesn't count, but traps one, with its level 0.14 eV (3% of the gap) over the valence edge. HSE06's gap of amorphous InGaZnO₄ is 21% under measured ones, and DD-PBE0's and HISS's are 8 to 9% over.", "cell": {"atoms": "In24 Ga36 Zn12 O102", "side_Å": 13.04, "film's_density_g/cm³": 5.81}, "site": "cell 4, site 154, an O that was chosen for having the largest share of its cell's highest filled level in r²SCAN", "that_O_in_the_perfect_film": {"its_metals_(and_how_many_O_each_has)": "Zn at 1.92 Å (5 O), Zn at 1.94 Å (4 O), In at 2.02 Å (5 O)", "Bader_charge_e": -1.27, "electron's_potential_energy_over_the_mean_at_O_eV": 0.64, "atoms_within_3.5_Å_of_it_xyz": "O 0.00 0.00 0.00; Zn 0.75 1.70 -0.46; Zn 1.03 -1.64 -0.06; In -1.95 -0.30 -0.46; O 2.66 0.50 -1.26; O 1.88 0.26 2.40; O -0.86 2.89 -0.85; O 1.07 -2.21 -1.95; Ga -1.48 1.13 2.53; O -2.77 0.84 1.24; O -1.70 -1.67 -2.08; O -2.48 -2.11 0.59; O 2.18 2.46 0.68; O 0.66 -3.07 1.27; O -0.15 2.42 2.35"}, "cell's_gap_eV": {"r²SCAN": 1.7, "HSE06": 2.83, "DD-PBE0": 3.84, "HISS": 3.78, "HSE06, relaxed": 2.9}, "calculated_static_permittivity_in_the_correction": 12.9, "charges": [{"charge": "+2", "starting_structures": "52, of which 2 shared their charge with a band, or had no bond to hold it", "it_is": "a peroxide ion", "bonds": ["O–O at 1.501 Å"], "its_anions": [{"atom": "O", "its_metals_(and_how_many_O_each_has)": "Ga at 1.91 Å (4 O), In at 2.29 Å (6 O)", "Bader_charge_e": -0.71}, {"atom": "O", "its_metals_(and_how_many_O_each_has)": "Ga at 2.10 Å (5 O), In at 2.34 Å (6 O)", "Bader_charge_e": -0.75}], "from_the_chosen_site_Å": 4.18, "film's_change": {"furthest_move": "O by 2.09 Å", "move_over_0.5_Å": "2 O, 1 Zn, 1 Ga and 1 In", "bonds_broken": "1 In–O and 1 Zn–O", "bonds_made": "1 In–O and 1 Zn–O"}, "atoms_within_3.5_Å_xyz": "O -0.19 0.13 0.71; O 0.19 -0.13 -0.71; Ga -1.82 -0.84 0.47; In 1.24 1.92 0.68; Ga -1.17 1.00 -1.84; In 2.40 -0.88 -0.81; O -2.59 0.24 -0.79; O 0.25 2.37 -1.42; O -1.44 -2.35 -0.56; Ga -0.58 -1.90 -2.21; O 2.90 0.61 0.56; O 2.22 -2.05 0.98; O 1.31 -1.87 -2.24; O -1.01 -0.35 -3.16", "its_own_atoms'_wavenumbers_cm⁻¹": [865, 513, 371, 335, 222, 214], "formation_energy_eV": {"r²SCAN": 3.5, "HSE06": 3.87, "DD-PBE0": 4.73, "HISS": 4.78, "HSE06, relaxed": 3.95}, "of_which_the_images'_correction_in_r²SCAN_eV": 0.47}, {"charge": "+1", "starting_structures": "11, of which 8 spread the hole over many atoms", "atoms_with_at_least_0.1_of_the_hole's_spin": [{"atom": "O", "its_metals_(and_how_many_O_each_has)": "Ga at 2.06 Å (5 O), Zn at 2.13 Å (4 O), In at 2.29 Å (5 O)", "Bader_charge_e": -0.85, "spin": 0.74}, {"atom": "O", "its_metals_(and_how_many_O_each_has)": "Ga at 1.85 Å (5 O), In at 2.06 Å (5 O), In at 2.17 Å (5 O)", "Bader_charge_e": -1.24, "spin": 0.1, "from_the_first_Å": 2.61}], "from_the_chosen_site_Å": 3.13, "film's_change": {"furthest_move": "Ga by 0.18 Å"}, "atoms_within_3.5_Å_xyz": "O 0.00 0.00 0.00; Ga -1.31 0.64 -1.45; Zn 0.14 0.72 2.00; In 0.95 -2.02 -0.54; O -2.56 0.51 -0.08; O 2.36 -0.54 -1.10; O 0.08 1.71 -2.21; O -1.01 -2.68 -0.45; O -1.26 -0.90 -2.58; In 2.85 0.96 0.46; O -0.95 2.27 1.92; O 2.12 0.44 2.42; O 1.70 2.72 0.72; O -0.29 -0.78 3.21; O 1.68 -2.66 1.24", "formation_energy_eV": {"r²SCAN": 1.79, "HSE06": 2.13, "DD-PBE0": 2.55, "HISS": 2.53, "HSE06, relaxed": 2.14}, "of_which_the_images'_correction_in_r²SCAN_eV": 0.12, "the_hole_as_it_relaxed_in_HSE06_directly,_with_that_method's_lengths_and_spins": {"atoms_with_at_least_0.1_of_the_hole's_spin": [{"atom": "O", "its_metals_(and_how_many_O_each_has)": "Ga at 2.11 Å (5 O), Zn at 2.19 Å (4 O), In at 2.29 Å (5 O)", "spin": 0.87}], "from_the_chosen_site_Å": 3.15, "from_the_other_charges'_forms_Å": {"+2": 2.6}, "film's_change": {"furthest_move": "Ga by 0.25 Å"}, "formation_energy_eV": {"HSE06, relaxed": 2.14}}}], "between_the_charges'_forms_in_r²SCAN_Å": {"+2 and +1": 2.5}, "levels_from_the_conduction_edge_eV": {"(+2/0)": {"r²SCAN": -1.75, "HSE06": -1.93, "DD-PBE0": -2.36, "HISS": -2.39, "HSE06, relaxed": -1.98}, "(+2/+1)": {"r²SCAN": -1.7, "HSE06": -1.74, "DD-PBE0": -2.18, "HISS": -2.25, "HSE06, relaxed": -1.81}, "(+1/0)": {"r²SCAN": -1.79, "HSE06": -2.13, "DD-PBE0": -2.55, "HISS": -2.53, "HSE06, relaxed": -2.14}}, "those_levels_over_the_valence_edge_eV": {"(+2/0)": {"r²SCAN": -0.04, "HSE06": 0.9, "DD-PBE0": 1.48, "HISS": 1.39, "HSE06, relaxed": 0.92}, "(+2/+1)": {"r²SCAN": 0.0, "HSE06": 1.09, "DD-PBE0": 1.66, "HISS": 1.53, "HSE06, relaxed": 1.09}, "(+1/0)": {"r²SCAN": -0.09, "HSE06": 0.7, "DD-PBE0": 1.3, "HISS": 1.26, "HSE06, relaxed": 0.75}}, "correlation_energy_U,_the_second_electron's_level_less_the_first's_eV": {"r²SCAN": -0.09, "HSE06": -0.39, "DD-PBE0": -0.37, "HISS": -0.27, "HSE06, relaxed": -0.34}, "notes": ["In r²SCAN the level (+2/0) is under the valence edge, so that charge's holes would rather be in the band.", "In r²SCAN the level (+1/0) is under the valence edge, so that charge's holes would rather be in the band."], "note_on_the_runs": "A run of rough relaxations has up to four, with the time of all and the steps of the longest.", "run_times": ["rough r²SCAN relaxations of a search, in our DFT code, 33 runs (174 atoms): 88 to 1,766 s each on 4 vCPUs (AMD EPYC, Intel Xeon).", "relaxations with a learned potential, and not DFT (174 atoms): 7 s on one shared H100.", "r²SCAN relaxation and single point, in our DFT code, 2 runs (174 atoms): 227 to 401 s each on 8 vCPUs (AMD EPYC).", "single points in HSE06, DD-PBE0, HISS, with the search for lower states, in our DFT code, 2 runs (174 atoms): 42 to 112 s each on one H100.", "HSE06 relaxation and single point, in our DFT code, 3 runs (174 atoms): 23 to 56 s each on one H100.", "r²SCAN force constants by finite differences, in our DFT code, 2 runs (174 atoms): 242 to 333 s each on 8 vCPUs (AMD EPYC).", "r²SCAN relaxation and single point, in our DFT code (174 atoms): 19 s on one H200.", "rough r²SCAN relaxations of a search, in our DFT code (174 atoms): 9 s on one H200.", "single points in HSE06, DD-PBE0, HISS, with the search for lower states, in our DFT code (174 atoms): 41 s on one H200.", "HSE06 relaxation and single point, in our DFT code (174 atoms): 30 s on one H200.", "single points in r²SCAN, HSE06, DD-PBE0, HISS, with the search for lower states, in our DFT code (174 atoms): 136 s on one H200.", "single points in HSE06, with the search for lower states, in our DFT code (174 atoms): 39 s on one H200."]}